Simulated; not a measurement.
{"formula": "KNbOI4", "space_group": "C2", "property": "effective masses", "method": {"name": "r²SCAN+rVV10 without spin–orbit coupling or phonons, as the bare bands' conductivity masses, averaged over each edge's carriers at 300 K", "program": "The DFT code and BoltzTraP2 26.3.1", "known_error": "In our tests against HSE06 with spin–orbit coupling, r²SCAN's mean masses were 8% off for the electrons of 12 semiconductors and 13% off for the holes of nine, which were mostly too light."}, "notes": ["The layers lie in the bc plane.", "A carrier's mass is the harmonic mean over directions.", "The distance to the next band is the least at one k-point, among the states within 0.1 eV of the edge.", "Spin–orbit coupling on its heavy atoms can change the masses markedly.", "Coordinates of k are in the reciprocal axes of the conventional cell."], "caution": "The crystal's structure or ground state is in some doubt; see the notes after the results.", "structure": {"cell": {"a": 14.484, "b": 4.079, "c": 8.121, "beta": 106.6}, "sites": [["K", "2a", 0, 0, 0], ["Nb", "2b", 0, 0.5727, 0.5], ["O", "2b", 0, 0.004, 0.5], ["I", "4c", 0.1411, 0.4973, 0.332], ["I", "4c", 0.1442, 0.4984, 0.8108]], "relaxed_in": "r²SCAN+rVV10", "starting_structure": "a calculated one, made by putting other elements into a structure from the Materials Project or the Crystallography Open Database and relaxing it with the learned potential PET-OMat"}, "values": {"electron_mass_mₑ": 1.5, "electron_masses_by_direction_mₑ": {"at 10° from c": 0.62, "at 10° from the normal to the bc plane": 3.9, "along b": 6.2}, "electron_mass_within_layers_mₑ": 1.1, "electron_density_of_states_mass_mₑ": 2.3, "effective_density_of_conduction_states_at_300_K_per_cm3": 8.7e+19, "conduction_bottom_at": "Γ", "distance_to_the_next_conduction_band_eV": 0.95, "hole_mass_mₑ": 1.0, "hole_masses_by_direction_mₑ": {"along b": 0.41, "at 17° from the normal to the ab plane": 3.7, "at 17° from a": 6.2}, "hole_mass_within_layers_mₑ": 0.74, "hole_density_of_states_mass_mₑ": 2.8, "effective_density_of_valence_states_at_300_K_per_cm3": 1.2e+20, "valence_top_at": "near k = (0.62, 0, −0.17)", "distance_to_the_next_valence_band_eV": 0.19}, "ground_state": {"method": "r²SCAN+rVV10", "program": "dft", "energy_above_hull_meV_per_atom": 11, "magnetic_order": "none"}, "notes_on_the_results": {"notes": ["The remaining notes are on the crystal's structure and ground state.", "At its size, the gap in r²SCAN+rVV10 is typically 20 to 40% too narrow, by our tests, and can be under half the real one."]}, "run_times": {"this_property": ["r²SCAN+rVV10 single point with band energies, 6 runs (7 atoms, 108 k-points): from 10 s (bands at 253 k-points) to 23 s (bands at 320 k-points) on 16 vCPUs, summing to 92 s.", "r²SCAN+rVV10 single point with band energies (7 atoms, 108 k-points, bands at 1 k-point): 45 s on 4 vCPUs (Intel Xeon).", "BoltzTraP2, band interpolation and Boltzmann transport (7 atoms, 5 bands, 650 irreducible k-points): 23 s on 4 vCPUs (AMD EPYC).", "Together these used 29 vCPU-minutes."]}}